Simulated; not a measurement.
{"defect": "a vacancy of O", "place": "5.7 Å into the amorphous ZrO₂ from interface 2, amorphous ZrO₂ over amorphous SiO₂", "stack": "amorphous ZrO₂ on amorphous SiO₂", "series": ["the O vacancy in a stack of amorphous ZrO₂ on amorphous SiO₂, by its depth at interface 2, amorphous ZrO₂ over amorphous SiO₂"], "model": "The clean cell has 225 atoms and is 11.0 × 11.0 Å in the plane. It repeats 12 Å of amorphous ZrO₂ and 12 Å of amorphous SiO₂, with no vacuum. The periodic stack has 12 Å of amorphous ZrO₂ and 12 Å of amorphous SiO₂, with two abrupt interfaces and no hydrogen. Both glasses were melted and quenched together, with walls to keep their cations from mixing, on the learned potential NEP89, and then annealed on the learned potential PET-MAD, while a restraint kept the layers from polarising along the normal. This one was chosen from 12 that r²SCAN relaxed, by their energies, gaps, built-in fields and odd coordinations. It was made with Hf, of which Zr then replaced all. r²SCAN aged it by keeping whichever of 483 local disturbances lowered it, and relaxed its atoms and its period at a fixed area. It is one model of many possible local structures.", "method": "Plane-wave PAW DFT in our DFT code, with waves that fade out about a cutoff of 510 eV and end at 561, the one k-point (¼, ¼, ¼) and 0.01 eV of Gaussian smearing. The meta-GGA r²SCAN and the screened hybrid HSE06 each relaxed all the atoms, at a fixed lattice. The learned potential PET-MAD, which knows no charge, relaxed 34 starts near this site and proposed 6 forms. Rough neutral single points, and then the relaxed states' orbitals, suggested which charges could be stable with the Fermi level between about -0.2 and 5.3 eV on HSE06's scale below. No charge past ±4 was tried, nor past ±2 in a cell that differs from the clean one only by an O atom or an added H. r²SCAN relaxed the likeliest forms, and some that were built by rule, with the charge +2, +1, 0, −1 or −2. In each charge that it held, it also relaxed any new form among the lowest two that another learned potential found from those forms and 32 or more distortions. That search had two rounds, whose starts and forms are counted together, repeats included. The second had more and other distortions, and handed up to twice as many forms to r²SCAN. HSE06 relaxed the lowest of them and further starts, with the charge +2, +1, 0, −1 or −2. Each charge's lowest state was then solved again, in every functional, with a free spin and a search for lower electronic states. A charge counts only if it stays at the defect. Its periodic images are removed by this study's own solution of Komsa and Pasquarello's model, with a Gaussian charge and a fitted dipole between layers of calculated permittivity, lined up at the far atoms. As a check, HSE06 relaxed each state again in a cell of twice the area, without that search. A layer's band edges are calculated apart, in the same functional on a k-mesh, and lined up by the potential at its inner atoms. They are the bulk material's, and lack a thin layer's confinement, though a monolayer's are those of the lone sheet. A crystal's have r²SCAN's shift from spin–orbit coupling, which nothing else has, and a glass's lie in the tails of its bands. No energy has vibrations or temperature.", "known_errors": "Against 10 measured levels of dangling bonds at Si and SiC under SiO₂, HSE06 was 0.58 eV off on average (28% of the gap). That failed our check, as it did no better between like cases than predicting no change. On Si its +1/0 levels were on average 0.31 eV too low (28%), and its 0/−1 levels 0.13 eV too high (12%). On SiC those of a C adatom over a second-layer C, which may not be the measured centre, were 2.01 eV too high (62%). Against 46 measured levels of main-group defects in bulk crystals, placed in the middle of such stacks' channels, HSE06 gave a value for 43, and was 0.13 eV off on average (7% of the gap). That missed our marks, but beat predicting no change between like cases. Against 24 measured levels of transition metals placed likewise, HSE06 was 0.18 eV off on average (13% of the gap). That passed our check. Against 9 measured levels in insulators, which are less surely assigned, HSE06 gave a value for 7, and was 0.54 eV off on average (8% of the insulator's calculated gap), mostly too low. That missed our marks, but beat predicting no change between like cases. Against 36 measured valence offsets at insulators, HSE06 was 0.73 eV off on average (36% of their size), mostly too low. That missed our marks, but beat predicting no change between like cases. HSE06's isotropic hyperfine couplings were a median of 22% from 9 measured ones. That missed our marks, but beat predicting no change between like cases. A 4×4 k-mesh moved r²SCAN's formation energies of seven defects by up to 0.03 eV (about 1%) in a stack on Si that is 12 Å wide, and a Si vacancy's by 0.18 eV (about 5%) in one of 11 Å. The search for forms had one round unless the method says two, and it can miss a lower one, above all in a glass. After one round, a harder search put some charge over 0.1 eV lower in r²SCAN in 18 of 70 random defects, by 0.55 eV on average (19% of those formation energies) and up to 1.3. After two, a third round did so in 8 of 50 others, by 0.47 eV on average (23% of those formation energies) and up to 1.0. A state with fewer than two unpaired electrons had our DFT code's light search for lower electronic states, and its standard one lowered none of 180 such states. In 139 defects, VASP's r²SCAN levels on the same structures differed by 0.02 eV on average (0.8% of the first layer's HSE06 gap).", "notes": ["No vacancy was annealed. An ionic glass can close up around an ionised one, so charge +2 may reach lower forms, which would raise its levels. In two bulk cells of amorphous IGZO, anneals gained 0.5 to 0.9 eV, though much of that may have been the glass's own ageing.", "A level within about 1 eV of an edge of amorphous ZrO₂ may be that of a carrier which the glass traps by itself, beside the defect.", "In the cell of twice the area, the stack rearranged far from the defect in charge +2, so that gives no check."], "conventions": "Edges, levels and orbitals count from each functional's own valence edge of amorphous ZrO₂, where that layer comes nearest to the defect. A formation energy has the Fermi level there, and exchanges atoms with O₂ molecules. Atoms keep their numbers in the clean stack. The near atoms' places count from the defect's centre, with z across the layers. Each is at its periodic image nearest that, so a bond may cross the cell's edge. An IAO charge is an atom's charge in our DFT code's intrinsic atomic orbitals. A distortion includes any shift of whole layers against each other, which so small a cell can exaggerate.", "the_site_in_the_clean_stack_in_HSE06": {"atoms": [{"atom": "O108", "bonds_angstrom": ["Zr 1.965", "Zr 2.121", "Zr 2.129"], "bond_angles_degrees": [100.8, 111.7, 126.0], "iao_charge": -0.76}], "distances_between_its_neighbours_angstrom": [3.16, 3.52, 3.64]}, "band_edges_eV": {"HSE06": {"amorphous ZrO₂": {"valence": 0.0, "conduction": 5.06}, "amorphous SiO₂": {"valence": -0.56, "conduction": 6.91}}, "HISS": {"amorphous ZrO₂": {"valence": 0.0, "conduction": 5.85}, "amorphous SiO₂": {"valence": -0.68, "conduction": 7.86}}, "TASK": {"amorphous ZrO₂": {"valence": 0.0, "conduction": 4.67}, "amorphous SiO₂": {"valence": -0.56, "conduction": 7.94}}, "r²SCAN": {"amorphous ZrO₂": {"valence": 0.0, "conduction": 3.99}, "amorphous SiO₂": {"valence": -0.45, "conduction": 5.91}}}, "lowest held charges as the Fermi level rises through the gap of amorphous ZrO₂": {"HSE06": ["+2", "+1", "0", "−1", "−2"], "HISS": ["+2", "+1", "0", "−1", "−2"], "TASK": ["+2", "+1", "0", "−1", "−2"], "r²SCAN": ["+2", "+1", "0", "−1", "−2"]}, "charge_transition_levels": [{"charges": "+2/+1", "eV": {"HSE06": 3.39, "HISS": 3.87, "TASK": 3.07, "r²SCAN": 2.76}, "against amorphous ZrO₂": {"in the gap": ["HSE06", "HISS", "TASK", "r²SCAN"]}, "in_HSE06": {"both_charges_can_be_the_lowest": true, "note": "The two charges differ in their bonds, so the distortion and any relaxation energy include that rebonding, which may have a barrier.", "from the edges of amorphous ZrO₂, eV": {"over_valence": 3.39, "under_conduction": 1.67}, "from the edges of amorphous SiO₂, eV": {"over_valence": 3.95, "under_conduction": 3.52}, "at the fixed atoms of charge +2": {"vertical_level_eV": 5.11, "relaxation_energy_eV": 1.71}, "at the fixed atoms of charge +1": {"vertical_level_eV": 1.77, "relaxation_energy_eV": 1.63}}}, {"charges": "+1/0", "eV": {"HSE06": 3.52, "HISS": 4.09, "TASK": 3.14, "r²SCAN": 2.85}, "against amorphous ZrO₂": {"in the gap": ["HSE06", "HISS", "TASK", "r²SCAN"]}, "in_HSE06": {"both_charges_can_be_the_lowest": true, "mass_weighted_distortion_angstrom_root_u": 5.7, "note": "The two charges differ in their bonds, so the distortion and any relaxation energy include that rebonding, which may have a barrier.", "from the edges of amorphous ZrO₂, eV": {"over_valence": 3.52, "under_conduction": 1.55}, "from the edges of amorphous SiO₂, eV": {"over_valence": 4.08, "under_conduction": 3.4}, "at the fixed atoms of charge +1": {"vertical_level_eV": 4.57, "relaxation_energy_eV": 1.05}, "at the fixed atoms of charge 0": {"vertical_level_eV": 2.3, "relaxation_energy_eV": 1.22}, "eV in a cell of twice the area": 3.48}}, {"charges": "0/−1", "eV": {"HSE06": 4.66, "HISS": 5.34, "TASK": 4.18, "r²SCAN": 3.81}, "against amorphous ZrO₂": {"in the gap": ["HSE06", "HISS", "TASK", "r²SCAN"]}, "in_HSE06": {"both_charges_can_be_the_lowest": true, "mass_weighted_distortion_angstrom_root_u": 2.2, "from the edges of amorphous ZrO₂, eV": {"over_valence": 4.66, "under_conduction": 0.4}, "from the edges of amorphous SiO₂, eV": {"over_valence": 5.22, "under_conduction": 2.25}, "at the fixed atoms of charge 0": {"vertical_level_eV": 5.32, "relaxation_energy_eV": 0.66}, "at the fixed atoms of charge −1": {"vertical_level_eV": 3.86, "relaxation_energy_eV": 0.8}, "eV in a cell of twice the area": 4.67}}, {"charges": "−1/−2", "eV": {"HSE06": 4.78, "HISS": 5.5, "TASK": 4.2, "r²SCAN": 3.96}, "against amorphous ZrO₂": {"in the gap": ["HSE06", "HISS", "TASK", "r²SCAN"]}, "in_HSE06": {"both_charges_can_be_the_lowest": true, "mass_weighted_distortion_angstrom_root_u": 3.1, "from the edges of amorphous ZrO₂, eV": {"over_valence": 4.78, "under_conduction": 0.29}, "from the edges of amorphous SiO₂, eV": {"over_valence": 5.33, "under_conduction": 2.14}, "at the fixed atoms of charge −1": {"vertical_level_eV": 5.42}, "at the fixed atoms of charge −2": {"vertical_level_eV": 3.95}, "eV in a cell of twice the area": 4.84}}], "U = E(q+1) + E(q−1) − 2E(q), in eV, by q": {"+1": {"HSE06": 0.12, "HISS": 0.22, "TASK": 0.07, "r²SCAN": 0.1}, "0": {"HSE06": 1.14, "HISS": 1.25, "TASK": 1.05, "r²SCAN": 0.96}, "−1": {"HSE06": 0.12, "HISS": 0.16, "TASK": 0.02, "r²SCAN": 0.15}}, "charge_states": [{"charge": "+2", "in_HSE06": {"net_spin_moment_mu_B": 0, "atoms": [{"atom": "Zr35", "bonds_angstrom": {"O171": 1.897, "O79": 2.063, "O224": 2.146, "O103": 2.186, "O120": 2.203, "O160": 2.283}, "iao_charge": 1.59, "iao_charge_in_the_clean_stack": 1.54}, {"atom": "Zr2", "bonds_angstrom": {"O97": 1.987, "O105": 2.072, "O89": 2.136, "O103": 2.192, "O211": 2.2, "O120": 2.265, "O101": 2.401}, "iao_charge": 1.56, "iao_charge_in_the_clean_stack": 1.58}, {"atom": "Zr7", "bonds_angstrom": {"O219": 1.983, "O189": 2.006, "O202": 2.014, "O224": 2.049, "O211": 2.104, "O184": 2.396}, "iao_charge": 1.48, "iao_charge_in_the_clean_stack": 1.53}, {"atom": "Zr9", "bonds_angstrom": {"O56": 1.97, "O160": 2.008, "O163": 2.075, "O184": 2.088, "O113": 2.153}, "iao_charge": 1.61, "iao_charge_in_the_clean_stack": 1.62}, {"atom": "O204", "bonds_angstrom": {"Zr13": 2.008, "Zr12": 2.054, "Zr29": 2.377}, "bond_angles_degrees": [98.7, 102.6, 143.2], "iao_charge": -0.78, "iao_charge_in_the_clean_stack": -0.81}, {"atom": "Zr11", "bonds_angstrom": {"O181": 2.037, "O194": 2.066, "O163": 2.137, "O84": 2.158, "O69": 2.197, "O65": 2.222}, "iao_charge": 1.62, "iao_charge_in_the_clean_stack": 1.63}, {"atom": "Zr28", "bonds_angstrom": {"O75": 1.997, "O216": 2.013, "O115": 2.042, "O183": 2.063, "O92": 2.156, "O212": 2.246}, "iao_charge": 1.63, "iao_charge_in_the_clean_stack": 1.64}, {"atom": "O89", "bonds_angstrom": {"Zr31": 2.076, "Zr26": 2.079, "Zr2": 2.136}, "bond_angles_degrees": [95.1, 111.9, 143.5], "iao_charge": -0.78, "iao_charge_in_the_clean_stack": -0.8}], "distances_across_the_defect_angstrom": {"Zr35–Zr2": 3.39, "Zr35–Zr7": 3.57, "Zr2–Zr7": 4.07}, "new_bonds_angstrom": {"Zr2–O101": 2.4, "Zr3–O210": 2.29, "Zr6–O79": 2.3, "Zr14–O171": 2.63, "Zr17–O97": 2.33, "Zr29–O204": 2.38, "Zr35–O103": 2.19, "Zr35–O120": 2.2, "Zr39–O105": 2.4}, "broken_bonds_angstrom": {"Zr9–O204": 2.94, "Zr11–O204": 3.19, "Zr28–O89": 3.32, "Zr29–O105": 3.03, "Zr31–O103": 3.53, "Zr31–O203": 3.08, "Zr35–O43": 3.56}, "largest_move_of_a_host_atom_angstrom": {"within 5 Å": 1.23, "beyond": 0.7}, "localised_orbitals": [{"eV": 4.85, "spin": "both", "filling": 0.0, "share_on_the_near_atoms": 0.56, "largest_shares": {"Zr35": 0.16, "Zr7": 0.09, "Zr2": 0.06, "O211": 0.05}}], "included_correction_for_periodic_images_eV": 0.01, "near_atoms_angstrom": {"Zr35": [1.13, -0.59, 1.15], "O103": [1.77, 0.09], "O211": [-1.06, 1.73, -0.34], "O224": [-0.84, -0.25, 1.93], "Zr7": [-2.29, 0.28, 0.58], "Zr2": [1.04, 2.16, -0.82], "O120": [1.83, 1.49, 1.19], "O184": [-2.17, -1.98, -0.2], "O89": [0.07, 1.5, -2.61], "O160": [0.21, -2.63, 1.61], "O79": [1.41, -0.04, 3.11], "O202": [-3.19, 0.37, -1.21], "O92": [-0.01, -2.06, -2.77], "O171": [2.62, -1.65, 1.67], "Zr26": [-2.0, 1.61, -2.46], "O55": [2.54, -2.55, -1.01], "O113": [-0.23, -3.67, -0.93], "O97": [0.36, 3.8, 0.08], "O219": [-2.98, 1.89, 1.53], "Zr9": [-1.39, -3.59, 0.87], "Zr13": [-1.83, -2.81, -2.15], "O183": [-2.16, -0.15, -3.54], "O189": [-4.02, -0.49, 1.23], "O105": [1.75, 3.31, -2.39], "O101": [2.98, 3.45, -0.26], "O115": [1.09, -0.01, -4.45], "Zr31": [1.68, 1.91, -3.85], "Zr28": [-1.08, -4.58], "Zr29": [-0.3, 5.25, -1.27], "O212": [-2.29, -2.57, -4.23], "O194": [-3.4, 4.31, -0.11], "O204": [-2.38, -4.68, -1.67], "O163": [-3.25, -4.26, 1.52], "O56": [-1.21, 5.47, 0.58], "O216": [0.4, -2.67, -5.24], "O181": [-5.12, -3.28, -0.12], "Zr12": [-3.45, 4.69, -2.33], "O75": [-0.9, -0.27, -6.39], "O84": [4.09, -5.23, 0.08], "Zr11": [-4.77, -5.22, 0.37], "O65": [-5.27, 5.24, -1.72], "O69": [-5.38, -5.41, 2.48]}}, "higher_forms_without_the_electronic_search": {"HSE06": [{"eV_higher": 0.24, "net_spin_moment_mu_B": 0, "new_bonds_angstrom": {"Zr2–O101": 2.79, "Zr3–O210": 2.37, "Zr6–O79": 2.42, "Zr14–O171": 2.6, "Zr17–O97": 2.8, "Zr35–O120": 2.11}, "broken_bonds_angstrom": {"Zr35–O43": 3.28}}], "r²SCAN": [{"eV_higher": 0.19, "net_spin_moment_mu_B": 0, "new_bonds_angstrom": {"Zr2–O101": 2.43, "Zr3–O210": 2.41, "Zr6–O79": 2.42, "Zr17–O97": 2.49, "Zr29–O204": 2.56, "Zr35–O120": 2.11}, "broken_bonds_angstrom": {"Zr11–O204": 3.07}}]}}, {"charge": "+1", "formation_energy_eV": {"HSE06": 2.75, "HISS": 2.55, "r²SCAN": 3.59}, "in_HSE06": {"net_spin_moment_mu_B": 1, "atoms": [{"atom": "Zr35", "bonds_angstrom": {"O171": 1.949, "O79": 1.97, "O224": 2.096, "O160": 2.167, "O120": 2.402}, "iao_charge": 1.36, "iao_charge_in_the_clean_stack": 1.54}, {"atom": "Zr2", "bonds_angstrom": {"O97": 2.012, "O103": 2.04, "O211": 2.122, "O120": 2.143, "O105": 2.179, "O89": 2.19}, "iao_charge": 1.44, "iao_charge_in_the_clean_stack": 1.58}, {"atom": "Zr7", "bonds_angstrom": {"O219": 2.012, "O202": 2.019, "O224": 2.031, "O189": 2.036, "O211": 2.183, "O184": 2.391}, "iao_charge": 1.41, "iao_charge_in_the_clean_stack": 1.53}, {"atom": "O43", "bonds_angstrom": {"Zr19": 2.056, "Zr14": 2.115, "Zr1": 2.169}, "bond_angles_degrees": [97.9, 105.3, 150.7], "iao_charge": -0.81}], "distances_across_the_defect_angstrom": {"Zr35–Zr7": 3.28, "Zr35–Zr2": 3.5, "Zr2–Zr7": 3.7}, "new_bonds_angstrom": {"Zr35–O120": 2.4}, "broken_bonds_angstrom": {"Zr35–O43": 3.13}, "largest_move_of_a_host_atom_angstrom": {"within 5 Å": 0.34, "beyond": 0.14}, "hirshfeld_spins": {"Zr35": 0.4, "Zr7": 0.18, "Zr2": 0.18}, "hyperfine_couplings_MHz": [{"atom": "Zr35", "isotope": "Zr-91", "isotropic": -211.8, "principal_values": [-253.1, -193.8, -188.6]}, {"atom": "Zr2", "isotope": "Zr-91", "isotropic": -27.7, "principal_values": [-46.5, -19.4, -17.3]}, {"atom": "Zr7", "isotope": "Zr-91", "isotropic": -25.5, "principal_values": [-46.1, -16.8, -13.5]}, {"atom": "O211", "isotope": "O-17", "isotropic": -11.1, "principal_values": [-19.5, -6.9, -6.8]}], "localised_orbitals": [{"eV": 2.16, "spin": "up", "filling": 1.0, "share_on_the_near_atoms": 0.92, "largest_shares": {"Zr35": 0.36, "Zr7": 0.13, "Zr2": 0.13, "O211": 0.07}}, {"eV": 4.33, "spin": "down", "filling": 0.0, "share_on_the_near_atoms": 0.87, "largest_shares": {"Zr35": 0.31, "Zr7": 0.15, "Zr2": 0.15, "O211": 0.06}}, {"eV": 5.08, "spin": "up", "filling": 0.0, "share_on_the_near_atoms": 0.45, "largest_shares": {"Zr35": 0.17, "Zr7": 0.07, "Zr33": 0.05, "Zr2": 0.05}}, {"eV": 5.27, "spin": "up", "filling": 0.0, "share_on_the_near_atoms": 0.52, "largest_shares": {"Zr35": 0.18, "Zr7": 0.11}}], "included_correction_for_periodic_images_eV": 0.0, "near_atoms_angstrom": {"Zr35": [0.77, -0.8, 1.45], "Zr2": [0.84, 1.97, -0.69], "Zr7": [-2.2, 0.24, 0.51], "O211": [-1.24, 2.02, -0.32], "O224": [-1.23, -0.63, 2.06], "O120": [1.91, 1.27, 1.03], "O184": [-2.01, -2.0, -0.31], "O103": [2.26, 0.86, -1.66], "O89": [-0.07, 1.42, -2.61], "O79": [0.84, 0.16, 3.16], "O160": [0.21, -2.89, 1.53], "O92": [-0.06, -2.01, -2.68], "O202": [-3.13, 0.43, -1.27], "O171": [2.56, -1.51, 1.76], "O55": [2.42, -2.35, -1.07], "Zr26": [-2.03, 1.71, -2.52], "O219": [-3.0, 1.75, 1.56], "O97": [0.89, 3.77, 0.21], "O189": [-4.0, -0.5, 1.11], "Zr1": [-1.09, -0.42, 4.12], "O105": [1.37, 3.43, -2.22], "O43": [0.12, -2.22, 4.15], "Zr14": [1.34, -3.64, 3.17], "Zr19": [-0.86, -3.52, 5.41]}}, "change of HSE06's formation energy in a cell of twice the area, eV": 0.03, "higher_forms_without_the_electronic_search": {"r²SCAN": [{"eV_higher": 0.45, "net_spin_moment_mu_B": 1, "new_bonds_angstrom": {"Zr2–O101": 2.42, "Zr3–O210": 2.29, "Zr6–O79": 2.21, "Zr14–O171": 2.5, "Zr17–O97": 2.42, "Zr20–O80": 2.81, "Zr29–O204": 2.5, "Zr35–O103": 2.37, "Zr35–O120": 2.16}, "broken_bonds_angstrom": {"Zr9–O204": 2.95, "Zr11–O204": 3.21, "Zr28–O89": 3.2, "Zr31–O103": 3.42}}]}}, {"charge": "0", "formation_energy_eV": {"HSE06": 6.27, "HISS": 6.64, "r²SCAN": 6.44}, "in_HSE06": {"net_spin_moment_mu_B": 0, "atoms": [{"atom": "Zr35", "bonds_angstrom": {"O79": 1.974, "O171": 1.99, "O224": 2.092, "O160": 2.138, "O120": 2.66}, "iao_charge": 1.25, "iao_charge_in_the_clean_stack": 1.54}, {"atom": "Zr2", "bonds_angstrom": {"O97": 2.027, "O103": 2.043, "O120": 2.112, "O211": 2.132, "O89": 2.152}, "iao_charge": 1.28, "iao_charge_in_the_clean_stack": 1.58}, {"atom": "Zr7", "bonds_angstrom": {"O219": 2.002, "O202": 2.024, "O224": 2.064, "O189": 2.096, "O211": 2.185, "O184": 2.486}, "iao_charge": 1.33, "iao_charge_in_the_clean_stack": 1.53}, {"atom": "O105", "bonds_angstrom": {"Zr31": 2.037, "Zr29": 2.206, "Zr39": 2.249}, "bond_angles_degrees": [104.1, 110.7, 145.1], "iao_charge": -0.81, "iao_charge_in_the_clean_stack": -0.8}, {"atom": "Zr28", "bonds_angstrom": {"O75": 2.018, "O115": 2.023, "O216": 2.037, "O183": 2.039, "O92": 2.128, "O212": 2.347}, "iao_charge": 1.63, "iao_charge_in_the_clean_stack": 1.64}, {"atom": "O89", "bonds_angstrom": {"Zr26": 2.01, "Zr2": 2.152, "Zr31": 2.24}, "bond_angles_degrees": [95.3, 110.1, 150.3], "iao_charge": -0.79, "iao_charge_in_the_clean_stack": -0.8}], "distances_across_the_defect_angstrom": {"Zr35–Zr7": 3.18, "Zr35–Zr2": 3.33, "Zr2–Zr7": 3.41}, "new_bonds_angstrom": {"Zr35–O120": 2.66, "Zr39–O105": 2.25}, "broken_bonds_angstrom": {"Zr2–O105": 2.86, "Zr28–O89": 3.21}, "largest_move_of_a_host_atom_angstrom": {"within 5 Å": 0.54, "beyond": 0.16}, "localised_orbitals": [{"eV": 2.63, "spin": "both", "filling": 1.0, "share_on_the_near_atoms": 0.91, "largest_shares": {"Zr35": 0.3, "Zr2": 0.25, "Zr7": 0.16}}, {"eV": 5.05, "spin": "both", "filling": 0.0, "share_on_the_near_atoms": 0.41, "largest_shares": {"Zr7": 0.08, "Zr35": 0.08, "Zr2": 0.07, "Zr29": 0.05}}, {"eV": 5.19, "spin": "both", "filling": 0.0, "share_on_the_near_atoms": 0.44, "largest_shares": {"Zr35": 0.12, "Zr2": 0.11, "Zr29": 0.06, "Zr7": 0.06}}], "included_correction_for_periodic_images_eV": 0.0, "near_atoms_angstrom": {"Zr35": [0.66, -0.89, 1.5], "Zr2": [0.77, 1.77, -0.51], "Zr7": [-2.12, 0.28, 0.51], "O211": [-1.33, 2.12, -0.36], "O224": [-1.33, -0.75, 2.12], "O120": [2.08, 1.33, 1.1], "O184": [-2.01, -2.07, -0.3], "O103": [2.25, 0.91, -1.62], "O89": [0.01, 1.64, -2.52], "O79": [0.76, 0.2, 3.15], "O160": [0.19, -2.97, 1.54], "O202": [-3.08, 0.43, -1.26], "O92": [-0.07, -2.03, -2.69], "O171": [2.55, -1.49, 1.74], "O55": [2.41, -2.32, -1.07], "Zr26": [-1.99, 1.76, -2.5], "O219": [-2.96, 1.73, 1.6], "O97": [0.96, 3.69, 0.12], "O189": [-3.98, -0.5, 1.11], "O183": [-2.15, 0.0, -3.62], "O115": [1.23, 0.15, -4.32], "Zr31": [1.98, 2.05, -3.5], "Zr28": [-0.5, -0.88, -4.43], "O105": [1.63, 3.73, -2.4], "Zr29": [0.11, 4.9, -1.32], "O212": [-2.26, -2.43, -4.26], "O216": [0.49, -2.5, -5.18], "Zr39": [3.56, 4.81, -1.98], "O75": [-0.87, -0.16, -6.28]}}, "change of HSE06's formation energy in a cell of twice the area, eV": 0.0}, {"charge": "−1", "formation_energy_eV": {"HSE06": 10.93, "HISS": 11.98, "r²SCAN": 10.25}, "in_HSE06": {"net_spin_moment_mu_B": 1, "atoms": [{"atom": "Zr35", "bonds_angstrom": {"O171": 2.02, "O79": 2.043, "O224": 2.123, "O160": 2.17, "O120": 2.656}, "iao_charge": 1.11, "iao_charge_in_the_clean_stack": 1.54}, {"atom": "Zr2", "bonds_angstrom": {"O103": 2.073, "O97": 2.09, "O120": 2.126, "O211": 2.15, "O89": 2.154}, "iao_charge": 1.16, "iao_charge_in_the_clean_stack": 1.58}, {"atom": "Zr7", "bonds_angstrom": {"O219": 2.0, "O202": 2.051, "O224": 2.064, "O189": 2.132, "O211": 2.196, "O184": 2.515}, "iao_charge": 1.26, "iao_charge_in_the_clean_stack": 1.53}, {"atom": "O105", "bonds_angstrom": {"Zr31": 2.025, "Zr29": 2.198, "Zr39": 2.215}, "bond_angles_degrees": [104.9, 111.5, 142.6], "iao_charge": -0.8, "iao_charge_in_the_clean_stack": -0.8}, {"atom": "Zr28", "bonds_angstrom": {"O115": 2.017, "O75": 2.026, "O183": 2.034, "O216": 2.036, "O92": 2.123, "O212": 2.36}, "iao_charge": 1.62, "iao_charge_in_the_clean_stack": 1.64}, {"atom": "O89", "bonds_angstrom": {"Zr26": 2.018, "Zr2": 2.154, "Zr31": 2.233}, "bond_angles_degrees": [96.7, 108.7, 151.2], "iao_charge": -0.8, "iao_charge_in_the_clean_stack": -0.8}, {"atom": "O43", "bonds_angstrom": {"Zr19": 2.041, "Zr14": 2.122, "Zr1": 2.155}, "bond_angles_degrees": [98.5, 105.7, 148.8], "iao_charge": -0.8}], "distances_across_the_defect_angstrom": {"Zr35–Zr7": 3.11, "Zr35–Zr2": 3.17, "Zr2–Zr7": 3.3}, "new_bonds_angstrom": {"Zr35–O120": 2.66, "Zr39–O105": 2.21}, "broken_bonds_angstrom": {"Zr2–O105": 3.02, "Zr28–O89": 3.22, "Zr35–O43": 3.13}, "largest_move_of_a_host_atom_angstrom": {"within 5 Å": 0.61, "beyond": 0.15}, "hirshfeld_spins": {"Zr35": 0.37, "Zr2": 0.21, "Zr7": 0.09}, "hyperfine_couplings_MHz": [{"atom": "Zr35", "isotope": "Zr-91", "isotropic": -64.4, "principal_values": [-79.6, -70.1, -43.5]}, {"atom": "Zr7", "isotope": "Zr-91", "isotropic": 17.7, "principal_values": [7.7, 16.0, 29.2]}, {"atom": "Zr2", "isotope": "Zr-91", "isotropic": 2.5, "principal_values": [-5.6, -0.9, 14.0]}, {"atom": "O79", "isotope": "O-17", "isotropic": -1.6, "principal_values": [-10.4, 2.2, 3.5]}], "localised_orbitals": [{"eV": 2.69, "spin": "up", "filling": 1.0, "share_on_the_near_atoms": 0.91, "largest_shares": {"Zr35": 0.3, "Zr2": 0.28, "Zr7": 0.16}}, {"eV": 2.98, "spin": "down", "filling": 1.0, "share_on_the_near_atoms": 0.91, "largest_shares": {"Zr2": 0.28, "Zr35": 0.28, "Zr7": 0.2}}, {"eV": 4.16, "spin": "up", "filling": 1.0, "share_on_the_near_atoms": 0.84, "largest_shares": {"Zr35": 0.3, "Zr2": 0.17, "Zr7": 0.1}}, {"eV": 5.19, "spin": "up", "filling": 0.0, "share_on_the_near_atoms": 0.37, "largest_shares": {"Zr2": 0.1, "Zr7": 0.07, "Zr29": 0.06, "Zr27": 0.05}}, {"eV": 5.37, "spin": "down", "filling": 0.0, "share_on_the_near_atoms": 0.4, "largest_shares": {"Zr2": 0.09, "Zr35": 0.08, "Zr7": 0.07, "Zr22": 0.06}}], "included_correction_for_periodic_images_eV": -0.01, "near_atoms_angstrom": {"Zr35": [0.65, -0.87, 1.43], "Zr2": [0.74, 1.67, -0.48], "Zr7": [-2.09, 0.29, 0.52], "O211": [-1.36, 2.14, -0.4], "O224": [-1.36, -0.79, 2.12], "O120": [2.12, 1.32, 1.11], "O184": [-1.97, -2.08, -0.3], "O103": [2.3, 0.95, -1.64], "O89": [0.03, 1.65, -2.51], "O79": [0.78, 0.16, 3.19], "O160": [0.18, -2.99, 1.54], "O202": [-3.1, 0.44, -1.26], "O92": [-0.06, -2.04, -2.69], "O171": [2.54, -1.51, 1.75], "O55": [2.44, -2.35, -1.08], "Zr26": [-1.99, 1.76, -2.49], "O219": [-2.96, 1.74, 1.6], "O97": [1.0, 3.65, 0.12], "O189": [-3.98, -0.5, 1.12], "O183": [-2.13, -0.01, -3.61], "Zr1": [-1.08, -0.48, 4.12], "O115": [1.24, 0.15, -4.32], "Zr31": [2.0, 2.06, -3.48], "Zr28": [-0.49, -0.89, -4.42], "O43": [0.12, -2.26, 4.18], "O105": [1.67, 3.77, -2.44], "Zr14": [1.35, -3.67, 3.16], "Zr29": [0.14, 4.85, -1.3], "O212": [-2.26, -2.43, -4.25], "O216": [0.48, -2.5, -5.19], "Zr39": [3.57, 4.81, -1.97], "O75": [-0.86, -0.17, -6.28], "Zr19": [-0.88, -3.57, 5.39]}}, "change of HSE06's formation energy in a cell of twice the area, eV": 0.01}, {"charge": "−2", "formation_energy_eV": {"HSE06": 15.7, "HISS": 17.48, "r²SCAN": 14.22}, "in_HSE06": {"net_spin_moment_mu_B": 2, "atoms": [{"atom": "Zr35", "bonds_angstrom": {"O171": 2.034, "O79": 2.042, "O224": 2.122, "O160": 2.207, "O120": 2.613}, "iao_charge": 1.1, "iao_charge_in_the_clean_stack": 1.54}, {"atom": "Zr2", "bonds_angstrom": {"O103": 2.082, "O120": 2.184, "O211": 2.187, "O97": 2.19, "O89": 2.208}, "iao_charge": 0.98, "iao_charge_in_the_clean_stack": 1.58}, {"atom": "Zr7", "bonds_angstrom": {"O219": 2.026, "O202": 2.056, "O224": 2.077, "O189": 2.171, "O211": 2.239, "O184": 2.562}, "iao_charge": 1.17, "iao_charge_in_the_clean_stack": 1.53}, {"atom": "O105", "bonds_angstrom": {"Zr31": 2.02, "Zr39": 2.167, "Zr29": 2.204}, "bond_angles_degrees": [106.9, 112.9, 138.4], "iao_charge": -0.79, "iao_charge_in_the_clean_stack": -0.8}, {"atom": "Zr28", "bonds_angstrom": {"O115": 2.011, "O183": 2.031, "O216": 2.036, "O75": 2.036, "O92": 2.124, "O212": 2.376}, "iao_charge": 1.62, "iao_charge_in_the_clean_stack": 1.64}, {"atom": "O89", "bonds_angstrom": {"Zr26": 2.011, "Zr31": 2.149, "Zr2": 2.208}, "bond_angles_degrees": [98.2, 103.3, 157.5], "iao_charge": -0.79, "iao_charge_in_the_clean_stack": -0.8}, {"atom": "O43", "bonds_angstrom": {"Zr19": 2.03, "Zr14": 2.13, "Zr1": 2.161}, "bond_angles_degrees": [98.7, 106.2, 147.7], "iao_charge": -0.8}], "distances_across_the_defect_angstrom": {"Zr35–Zr2": 3.05, "Zr35–Zr7": 3.11, "Zr2–Zr7": 3.18}, "new_bonds_angstrom": {"Zr35–O120": 2.61, "Zr39–O105": 2.17}, "broken_bonds_angstrom": {"Zr2–O105": 3.15, "Zr28–O89": 3.27, "Zr35–O43": 3.15}, "largest_move_of_a_host_atom_angstrom": {"within 5 Å": 0.65, "beyond": 0.22}, "hirshfeld_spins": {"Zr2": 0.57, "Zr35": 0.42, "Zr7": 0.28, "Zr26": 0.14}, "hyperfine_couplings_MHz": [{"atom": "Zr35", "isotope": "Zr-91", "isotropic": -35.0, "principal_values": [-41.5, -36.6, -26.9]}, {"atom": "Zr2", "isotope": "Zr-91", "isotropic": 12.0, "principal_values": [6.1, 13.2, 16.8]}, {"atom": "Zr7", "isotope": "Zr-91", "isotropic": 7.6, "principal_values": [2.2, 6.4, 14.2]}, {"atom": "Zr26", "isotope": "Zr-91", "isotropic": 6.1, "principal_values": [2.1, 6.8, 9.4]}], "localised_orbitals": [{"eV": 2.84, "spin": "up", "filling": 1.0, "share_on_the_near_atoms": 0.93, "largest_shares": {"Zr2": 0.3, "Zr35": 0.29, "Zr7": 0.17}}, {"eV": 3.36, "spin": "down", "filling": 1.0, "share_on_the_near_atoms": 0.93, "largest_shares": {"Zr35": 0.29, "Zr2": 0.29, "Zr7": 0.2}}, {"eV": 4.12, "spin": "up", "filling": 1.0, "share_on_the_near_atoms": 0.84, "largest_shares": {"Zr35": 0.19, "Zr2": 0.18, "Zr7": 0.16, "Zr26": 0.05}}, {"eV": 4.24, "spin": "up", "filling": 1.0, "share_on_the_near_atoms": 0.87, "largest_shares": {"Zr2": 0.29, "Zr35": 0.17, "Zr7": 0.1, "O211": 0.05}}, {"eV": 5.31, "spin": "down", "filling": 0.0, "share_on_the_near_atoms": 0.43, "largest_shares": {"Zr7": 0.09, "Zr2": 0.08, "Zr26": 0.06, "Zr35": 0.05}}], "included_correction_for_periodic_images_eV": -0.01, "near_atoms_angstrom": {"Zr2": [0.69, 1.57, -0.47], "Zr35": [0.66, -0.81, 1.44], "Zr7": [-2.08, 0.32, 0.48], "O224": [-1.35, -0.74, 2.11], "O211": [-1.39, 2.27, -0.39], "O120": [2.13, 1.33, 1.14], "O184": [-2.0, -2.12, -0.28], "O103": [2.26, 0.9, -1.66], "O89": [0.05, 1.75, -2.58], "O79": [0.79, 0.18, 3.22], "O160": [0.19, -2.96, 1.54], "O92": [-0.06, -2.07, -2.69], "O171": [2.54, -1.52, 1.75], "O202": [-3.17, 0.49, -1.25], "O55": [2.44, -2.37, -1.1], "Zr26": [-1.96, 1.75, -2.46], "O97": [1.03, 3.64, 0.13], "O219": [-2.97, 1.75, 1.6], "O189": [-3.98, -0.5, 1.14], "O183": [-2.13, -0.03, -3.59], "Zr1": [-1.08, -0.45, 4.11], "Zr31": [1.99, 2.07, -3.46], "O115": [1.23, 0.14, -4.34], "Zr28": [-0.49, -0.9, -4.41], "O43": [0.12, -2.25, 4.19], "O105": [1.71, 3.8, -2.45], "Zr29": [0.13, 4.78, -1.27], "Zr14": [1.35, -3.64, 3.14], "O212": [-2.27, -2.45, -4.24], "O216": [0.47, -2.51, -5.21], "Zr39": [3.57, 4.81, -1.98], "O75": [-0.88, -0.18, -6.27], "Zr19": [-0.88, -3.55, 5.37]}}, "change of HSE06's formation energy in a cell of twice the area, eV": 0.07, "higher_forms_without_the_electronic_search": {"HSE06": [{"eV_higher": 0.09, "net_spin_moment_mu_B": 0, "new_bonds_angstrom": {"Zr35–O120": 2.62, "Zr39–O105": 2.13}, "broken_bonds_angstrom": {"Zr2–O105": 3.16, "Zr28–O89": 3.4}}], "r²SCAN": [{"eV_higher": 0.05, "net_spin_moment_mu_B": 0, "new_bonds_angstrom": {"Zr35–O120": 2.6}, "broken_bonds_angstrom": {"Zr2–O105": 3.12, "Zr28–O89": 3.29, "Zr31–O85": 2.89}}, {"eV_higher": 0.18, "net_spin_moment_mu_B": 2, "new_bonds_angstrom": {"Zr15–O115": 2.71, "Zr37–O186": 2.46}, "broken_bonds_angstrom": {"Zr2–O105": 3.24, "Zr11–O69": 2.94, "Zr15–O63": 3.22, "Zr28–O89": 3.42, "Zr37–O184": 3.22}}]}}], "to_add_to_HSE06's_formation_energies_eV": {"with O from amorphous ZrO₂ that is in equilibrium with the element Zr": -5.16}, "agreement_of_the_functionals": {"formation_energies_of_one_sign": "4 of 5"}, "run_times": ["r²SCAN relaxation in our DFT code, 18 runs (224 to 225 atoms): 62 to 1,227 s each on 16 vCPUs (AMD EPYC, Intel Xeon).", "search of the defect's forms with the learned potential PET-MAD, 2 runs (224 atoms): 240 to 290 s each on 16 vCPUs (AMD EPYC).", "r²SCAN single point with a search for lower states in our DFT code, 7 runs (224 to 225 atoms): 164 to 888 s each on 16 vCPUs (AMD EPYC, Intel Xeon).", "r²SCAN rough single points on the proposed forms in our DFT code (224 atoms): 80 s on 16 vCPUs (AMD EPYC).", "relaxations with a learned potential, and not DFT, 10 runs (224 atoms): 6 to 13 s each on one shared H100.", "HSE06 relaxation in our DFT code, 8 runs (224 to 225 atoms): 460 to 1,859 s each on 16 vCPUs (AMD EPYC, AMD EPYC 9755, Intel Xeon).", "HSE06 single point with a search for lower states in our DFT code, 14 runs (224 to 225 atoms): 636 to 3,413 s each on 32 vCPUs (AMD EPYC, Intel Xeon).", "HISS single point with a search for lower states in our DFT code, 6 runs (224 to 225 atoms): 663 to 2,089 s each on 32 vCPUs (AMD EPYC, Intel Xeon).", "TASK single point with a search for lower states in our DFT code, 6 runs (224 to 225 atoms): 143 to 602 s each on 16 vCPUs (AMD EPYC, Intel Xeon).", "HSE06 relaxation in our DFT code (450 atoms): 30 s on one H200.", "HSE06 relaxation in our DFT code, 5 runs (449 atoms): 65 to 176 s each on one H100."]}